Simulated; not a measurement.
{"formula": "BaNbV2O8", "space_group": "P-3m1", "property": "Bader charges", "method": {"name": "r²SCAN+U (U = 1 eV on V), with Bader's analysis of the density", "program": "our DFT code", "known_error": "In our tests on over 100 crystals, our DFT code's and VASP's mean charges of an element differed by 0.01 e in the median, and by about 0.3 e at most, in perchlorates, where our DFT code's match a calculation with all the electrons."}, "notes": ["Sites are numbered by element in the order of the structure's list, and are given only where an element's atoms differ by 0.05 e or more.", "A Bader charge is not an oxidation state: in a salt it's usually smaller, and in an alloy it also counts how the atoms share the space.", "Our own script averages the atoms' charges, and gives any maximum of the density on a bond between two like atoms of a non-metal or metalloid to those atoms.", "Electrons between the atoms, as in an electride, count as an atom's unless the density has a maximum there.", "The remaining notes are on the crystal's structure and ground state.", "r²SCAN+U can choose the wrong magnetic order, or give one to a crystal that really has none."], "caution": "The crystal's structure or ground state is in some doubt; see the notes after the results.", "values": {"mean_charges_e": {"Ba": 1.69, "Nb": 2.81, "V": 2.24, "O": -1.12}, "charges_of_unlike_sites_e": {"O1": -1.01, "O2": -1.16}, "mean_basin_volumes_Å3": {"Ba": 25.0, "Nb": 9.4, "V": 7.9, "O": 17.2}}, "structure": {"cell": {"a": 5.579, "c": 7.213}, "sites": [["Ba", "1a", 0, 0, 0], ["Nb", "1b", 0, 0, 0.5], ["V", "2d", "1/3", "2/3", 0.2515], ["O", "2d", "1/3", "2/3", 0.0228], ["O", "6i", 0.1621, 0.8379, 0.3308]], "relaxed_in": "r²SCAN+U (U = 1 eV on V)", "starting_structure": "a calculated one from the Alexandria database"}, "ground_state": {"method": "r²SCAN+U", "program": "our DFT code", "energy_above_hull_meV_per_atom": 64, "magnetic_order": "ferromagnetic", "kind_of_order_is_decided_in_this_method": false}, "notes_on_the_results": {"notes": ["The basins leave out 3% of the cell, where the density is under 0.001 electrons per bohr³.", "The remaining notes are on the crystal's structure and ground state.", "The magnetic order is undecided, since the lowest states are too close to rank with confidence.", "The Nb and V ions lie on a symmetry axis and, by a rough count from the net moment, may have their d level partly filled, and no run started from a Jahn–Teller distortion that alternates from ion to ion. So r²SCAN+U could have missed a gap that needs such a distortion, or an order of the orbitals or charges.", "The ground state's Fermi level lies about 0.6 eV above a gap of about 2.5 eV, with 1 electron between them for every 12 atoms.", "The crystal comes out as a metal with its U, which suits insulators: a U favours moments, and an order of charges or orbitals that would open a gap can be missed."]}, "run_times": {"this_property": ["Our DFT code, r²SCAN+U single point with Bader charges (12 atoms, 486 k-points, spin-polarised): 25 s on 16 vCPUs (Intel Xeon)."]}}